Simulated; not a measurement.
{"formula": "BaTe2F10", "space_group": "C2/c", "property": "surface energy and band edges", "of": {"face": "(2 0 -1)", "termination": "2 F, with F at 0.46 Å beneath it as cut"}, "method": {"name": "r²SCAN+rVV10 on a slab, with HSE06 for the band edges that are marked so", "program": "dft", "known_error": "In our tests on ten faces, ionisation energies were on average 0.4 eV off in HSE06 and 0.8 in r²SCAN, and up to 1.1 and 1.7 too low (MgO), and seven faces' affinities 0.3 and 0.4 eV off on average, and up to 0.9 and 1.2; the surface energy is untested."}, "notes": ["The band edges are the crystal's own, and leave out the face's states in the gap.", "Layers, chains or molecules can stay where the learned potential left them, with forces under the limit, so the outer atoms' moves are unsure.", "The cut breaks 7.9 Ba–F (2.66 to 2.90 Å) bonds per nm², for the two new faces together.", "The slab is bare and stoichiometric. A learned potential (PET-OMat) chose its cut and starting positions, from which r²SCAN+rVV10 relaxed it, with its middle held. A reconstruction may have been missed.", "The values leave out spin–orbit coupling.", "The remaining notes are on the crystal's structure and ground state.", "The gap of a halide in r²SCAN+rVV10 is typically 25 to 35% too narrow, by our tests."], "values": {"surface_energy_J_per_m2": 0.31, "ionisation_energy_eV": 8.3, "electron_affinity_eV": 2.7, "ionisation_energy_hse06_eV": 8.97, "electron_affinity_hse06_eV": 2.41, "gap_at_face_eV": 5.47, "filled_surface_states_above_valence_top_eV": 0.13, "tensile_surface_stress_averaged_over_directions_N_per_m": 0.1, "outer_atoms_move_out_from_slab_middle_A": {"F": {"least": -0.08, "greatest": 0.34}}}, "structure": {"cell": {"a": 17.112, "b": 4.816, "c": 9.992, "beta": 111.54}, "sites": [["Ba", "4e", 0, 0.04, 0.25], ["Te", "8f", 0.1606, 0.452, 0.5642], ["F", "8f", 0.061, 0.2538, 0.555], ["F", "8f", 0.0737, 0.4389, 0.8695], ["F", "8f", 0.1094, 0.2747, 0.1522], ["F", "8f", 0.1676, 0.0968, 0.4625], ["F", "8f", 0.2024, 0.2612, 0.7485]], "relaxed_in": "r²SCAN+rVV10", "starting_structure": "a calculated one from the Materials Project", "slab": {"atoms": 78, "thickness_A": 22.7, "surface_cell": {"a": 4.82, "b": 10.77, "gamma": 77.1}}}, "ground_state": {"method": "r²SCAN+rVV10", "program": "dft", "energy_above_hull_meV_per_atom": 0, "magnetic_order": "none"}, "run_times": {"this_property": ["The learned potential PET-OMat, first guess at the structure, which DFT may not use (26 atoms): 13 s on 4 vCPUs (AMD EPYC).", "The learned potential PET-OMat, screening and relaxations of candidate slabs, 4 runs: from 2.4 min (at most 128 atoms, 1 face) to 10 min (at most 128 atoms, 12 faces) on 16 vCPUs (AMD EPYC), summing to 23 min.", "r²SCAN+rVV10 relaxation in a fixed cell, 6 runs (cell with vacuum): from 26 s (52 atoms, 8 k-points, 9 steps) to 97 s (130 atoms, 4 k-points, 7 steps) on 16 vCPUs (AMD EPYC), summing to 4.9 min.", "r²SCAN+rVV10 single point, 12 runs: from 9 s (26 atoms, 40 k-points) to 1.7 min (130 atoms, 10 k-points, cell with vacuum) on 16 vCPUs (AMD EPYC), summing to 5.9 min.", "r²SCAN+rVV10 single point with band energies, 3 runs (cell with vacuum): from 66 s (78 atoms, 10 k-points, bands at 22 k-points) to 2.1 min (130 atoms, 10 k-points, bands at 14 k-points) on 16 vCPUs (AMD EPYC), summing to 4.5 min.", "r²SCAN+rVV10 single point with band energies, 2 runs (26 atoms, bands at 1 k-point): 11 s (16 k-points) and 13 s (30 k-points) on 4 vCPUs (AMD EPYC).", "HSE06 single point with band energies (26 atoms, 16 k-points, bands at 4 k-points): 27 s on 16 vCPUs (AMD EPYC).", "HSE06 single point, 3 runs (cell with vacuum): from 70 s (52 atoms, 6 k-points) to 2.1 min (78 atoms, 3 k-points) on 16 vCPUs (AMD EPYC), summing to 4.6 min.", "Together these used 12 vCPU-hours.", "These runs were for 3 cuts of its faces together."]}}